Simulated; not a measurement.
{"formula": "AcCrSbO6", "space_group": "Cc", "property": "magnetic ordering temperature, exchange couplings and magnons", "method": {"name": "r²SCAN+U (U = 1 eV on Cr) fit to collinear orders' energies, with a classical Monte Carlo", "program": "The DFT code and UppASD 6.0.2", "known_error": "On oxides and fluorides with a U it was mostly too low, and came within a quarter of the measured ordering temperature for 7 of 9 in our first test but only 1 of 11 in a second, where it gave 0.1 to 2 times the measured one, and it was far too high for a ferromagnetic iodide."}, "notes": ["The couplings are from the energies of collinear orders, with the relaxed crystal held. 15 runs were made, in cells of up to 72 atoms. The k-meshes have 12 to 24 points.", "The magnons are from linear spin-wave theory without anisotropy.", "The Curie–Weiss temperature is much rougher than an ordering temperature, and can have the wrong sign where couplings compete.", "A coupling's neighbours are the number of such pairs that an atom of its first site has, on average.", "With the same couplings, quantum spins S would have mean-field and Curie–Weiss temperatures (S + 1)/S times as large as these classical ones.", "With a U the couplings and magnons may still be too strong. Classical spins order too low, which can hide that in the temperature.", "The values leave out spin–orbit coupling.", "The remaining notes are on the crystal's structure and ground state.", "In our tests on oxides, the gap in r²SCAN with a U missed measured ones by 0.5 eV on average, and was about as often too wide as too narrow.", "r²SCAN+U can choose the wrong magnetic order, or give one to a crystal that really has none.", "With a U, an order of the d orbitals can distort a crystal far more than it really does."], "values": {"neel_temperature_K": 6.2, "mean_field_temperature_K": 9.9, "curie_weiss_temperature_K": -2.6, "model_keeps_the_order": true, "magnon_bandwidth_meV": 3.3, "fastest_magnon_speed_km_per_s": 1.2, "slowest_magnon_speed_km_per_s": 0.65, "mean_spins_with_what_they_induce_μB": {"Cr": 2.0}, "chief_couplings": [{"pair": "Cr–Cr", "distance_Å": 5.16, "neighbours": 2, "spins": "parallel", "J_meV": 0.04}, {"pair": "Cr–Cr", "distance_Å": 5.2, "neighbours": 2, "spins": "opposed", "J_meV": -0.91}, {"pair": "Cr–Cr", "distance_Å": 5.2, "neighbours": 2, "spins": "opposed", "J_meV": 0.05}, {"pair": "Cr–Cr", "distance_Å": 6.14, "neighbours": 2, "spins": "parallel", "J_meV": 0.17}, {"pair": "Cr–Cr", "distance_Å": 6.14, "neighbours": 2, "spins": "opposed", "J_meV": 0.05}, {"pair": "Cr–Cr", "distance_Å": 7.97, "neighbours": 2, "spins": "parallel", "J_meV": 0.26}]}, "structure": {"cell": {"a": 5.158, "b": 9.039, "c": 10.751, "beta": 90.71}, "sites": [["Cr", "4a", 0, 0.1637, 0], ["Ac", "4a", 0.0026, 0.496, 0.75], ["Sb", "4a", 0.0095, 0.1653, 0.4999], ["O", "4a", 0.1277, 0.0012, 0.8964], ["O", "4a", 0.193, 0.307, 0.8988], ["O", "4a", 0.2135, 0.3098, 0.3973], ["O", "4a", 0.3161, 0.1911, 0.101], ["O", "4a", 0.3244, 0.1893, 0.6031], ["O", "4a", 0.3987, 0.4903, 0.6023]], "relaxed_in": "r²SCAN+U (U = 1 eV on Cr)", "starting_structure": "a calculated one from the Alexandria database"}, "ground_state": {"method": "r²SCAN+U", "program": "dft", "energy_above_hull_meV_per_atom": 17, "magnetic_order": "antiferromagnetic"}, "notes_on_the_results": {"notes": ["They are fitted to E = −Σ J e·e over pairs of unit vectors, so a positive J favours parallel spins. There are 7 couplings, out to 8.0 Å, which take in those of longer bonds. Of the couplings, 1 is too small to tell from none, and taken as none. The fit misses the energies by 0.00 meV per spin, where those energies span 2.6 meV per spin.", "All of one atom's couplings add up to: Cr +2.56 meV. In such a sum each counts as positive where it favours this order. In the model, parallel spins lie 1.6 meV per spin above this order, with the structure held.", "In the model this order is stable against every small turn, so no spiral, canting or other order lies lower.", "The remaining notes are on the crystal's structure and ground state.", "The crystal's relaxation began in space group P-31c with 18 atoms in the primitive cell, and didn't keep that symmetry."]}, "run_times": {"this_property": ["r²SCAN+U single point, 15 runs (spin-polarised): from 1.8 min (36 atoms, 24 k-points) to 9.9 min (72 atoms, 15 k-points) on 16 vCPUs (Intel Xeon), summing to 65 min.", "UppASD, classical Heisenberg Monte Carlo temperature scan with the model's ground state and spin waves (4 spins and 24 couplings per cell, supercells of some thousands of spins): 30 s on 16 vCPUs (AMD EPYC).", "Together these used 17 vCPU-hours."]}}